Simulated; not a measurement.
{"formula": "C12H8Br2N2O2Os", "space_group": "Pc", "property": "spin–orbit splittings at the band edges", "method": {"name": "r²SCAN with spin–orbit coupling", "program": "dft", "known_error": "In our tests on 11 semiconductors with no atom heavier than tellurium, r²SCAN's split-off energies were typically 5% under the measured ones (in Carrier and Wei, arXiv:cond-mat/0403409), while its gaps are usually too narrow, and its spin splittings have had only one test against measurement (Sakano et al., arXiv:1205.3005)."}, "notes": ["The bands, and so the gap, were made self-consistent with spin–orbit coupling, with no atom moved.", "Coordinates of k are in the reciprocal axes of the conventional cell.", "The remaining notes are on the crystal's structure and ground state.", "In a crystal of molecules, the gap in r²SCAN+rVV10 was typically 35 to 45% narrower than by G₀W₀ in our tests."], "caution": "Some of these results are doubtful; see the notes after them.", "values": {"r²SCAN_gap_without_the_coupling_eV": 2.04, "r²SCAN_gap_with_the_coupling_eV": 1.95, "valence_top_at": "near k = (0, 0.08, 0)", "conduction_bottom_at": "zone-boundary point k = (0.5, 0.5, 0)", "valence_spin_splitting_meV": 16, "valence_spin_splitting_coefficient_α_eV_Å": 0.1, "conduction_spin_splitting_meV": 0, "conduction_spin_splitting_coefficient_α_eV_Å": "under 0.05"}, "structure": {"cell": {"a": 8.197, "b": 6.894, "c": 13.334, "beta": 114}, "sites": [["N", "2a", 0, 0.0614, 0], ["N", "2a", 0.0081, 0.393, 0.9028], ["H", "2a", 0.1368, 0.1661, 0.6007], ["H", "2a", 0.1561, 0.3885, 0.3731], ["H", "2a", 0.5529, 0.1111, 0.8753], ["H", "2a", 0.5591, 0.3701, 0.8044], ["H", "2a", 0.5657, 0.1946, 0.472], ["H", "2a", 0.587, 0.3217, 0.2225], ["H", "2a", 0.8672, 0.3378, 0.5893], ["H", "2a", 0.8958, 0.1983, 0.2548], ["Os", "2a", 0.2275, 0.2203, 0.007], ["C", "2a", 0.0062, 0.1066, 0.5521], ["C", "2a", 0.0227, 0.4394, 0.3563], ["C", "2a", 0.3963, 0.0467, 0.0987], ["C", "2a", 0.4105, 0.3749, 1.0029], ["C", "2a", 0.6813, 0.0496, 0.9265], ["C", "2a", 0.6903, 0.4248, 0.8187], ["C", "2a", 0.6884, 0.1232, 0.4811], ["C", "2a", 0.7065, 0.4015, 0.2716], ["C", "2a", 0.839, 0.1403, 0.9376], ["C", "2a", 0.8433, 0.3238, 0.8841], ["C", "2a", 0.8535, 0.2025, 0.5454], ["C", "2a", 0.875, 0.333, 0.2896], ["O", "2a", 0.4982, 0.0635, 0.6554], ["O", "2a", 0.5242, 0.4701, 0.9998], ["Br", "2a", 0.1995, 0.0412, 0.834], ["Br", "2a", 0.2081, 0.587, 0.6649]], "relaxed_in": "r²SCAN+rVV10", "starting_structure": "a measured one from the Crystallography Open Database"}, "ground_state": {"method": "r²SCAN+rVV10", "program": "dft", "energy_above_hull_meV_per_atom": 210, "magnetic_order": "none"}, "notes_on_the_results": {"notes": ["Without the coupling, the valence edge at Γ has three levels within 303 meV. With it, the second pair of levels there lies 170 meV lower than the first, and the third 430 meV lower. The closest fit to one threefold level has a split-off energy of 277 meV. That doesn't count as a value, since levels so far apart may be unrelated, and fit by chance.", "Without the coupling, the conduction edge isn't a threefold level that lies clear of the other bands, so it gets no split-off energy.", "Spins at the valence edge: the band's two branches lie 16 meV apart. The edge lies 0.076 Å⁻¹ from Γ, where time reversal makes them meet, and 2.0 meV higher than the band there. Near Γ they part by 2αk, with a linear coefficient α of 0.10 eV Å along [0 1 0] and next to nothing across it. The spins keep mostly to one axis, roughly along [0 0 1]. Their component along it makes up 93% of their squared length, with each direction of k weighted by its splitting squared. Rashba's pattern makes up 73% of the spins' squared length, with the same weights.", "Spins at the conduction edge: the band's two branches lie within 1 meV of each other. Near the zone-boundary point k = (0.5, 0.5, 0) they have no splitting that is linear in k, or one with a coefficient under 0.05 eV Å. The fit gives about 0.027, which is too small to be resolved here."]}, "run_times": {"this_property": ["r²SCAN single point, 2 runs (54 atoms): 7 s (18 k-points) and 36 s (60 k-points) on 16 vCPUs.", "r²SCAN single point with band energies, 2 runs (54 atoms, 18 k-points): 47 s (bands at 41 k-points) and 67 s (bands at 45 k-points) on 16 vCPUs (Intel Xeon).", "r²SCAN+SOC single point with band energies (54 atoms, 18 k-points, with a search for the band edges over many further k-points): 4.6 min on 16 vCPUs (Intel Xeon).", "Together these used 1.9 vCPU-hours."]}}